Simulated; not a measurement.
{"formula": "Rb2CuCl5", "space_group": "I4mm", "property": "orbital make-up of the electronic states", "method": {"name": "r²SCAN+rVV10, with Löwdin's projections of the states", "program": "our DFT code", "known_error": "In our tests on 61 crystals, our DFT code and VASP agreed within 0.05 eV on a centre and 1 point on a share nine times in ten, but another choice of orbitals often changes a share by 10 to 60% of itself, and typically moves a centre by 0.1 eV, or by 0.3 for an early metal's d and 0.7 for a metal's p."}, "notes": ["Our DFT code projects the states on free atoms' orbitals, made orthogonal by Löwdin's method, and our own script averages over energy, so counts and shares are approximate.", "A shell's centre is the mean energy of the middle 80% of its filled states, over all its element's atoms, and its marks are the means around their 10% and 90% points. Its count includes its share of the bonds, so a formally empty shell has one too.", "Energies are from the valence-band top, and states are counted down to −12 eV, or −17 for Rb 4p and Cl 3p. A shell may have gaps between its marks, so its centre is a mean and needn't be a level. Weight in a distant band can pull a mark far out, and the centre too.", "The shares of the highest filled and the lowest empty state are means over any states that are degenerate with them. Those within 0.3 eV can differ, since a flatter band nearby can outweigh that state.", "The rest of the states lies in shells that aren't named, such as most elements' outer s, or in no orbital, as between the atoms. Most metals' empty p shells aren't projected on, so their neighbours' counts and shares take in part of that weight.", "These states are calculated without spin–orbit coupling, which would split Rb 4p."], "caution": "The crystal's structure or ground state is in some doubt; see the notes after the results.", "values": {"filled_shells": {"Rb 4p": {"electrons_per_atom": 6.0, "centre_eV": -9.2, "lower_mark_eV": -9.3, "upper_mark_eV": -9.1}, "Cu 3d": {"electrons_per_atom": 9.3, "centre_eV": -2.93, "lower_mark_eV": -4.4, "upper_mark_eV": -1.1}, "Cl 3p": {"electrons_per_atom": 5.5, "centre_eV": -2.08, "lower_mark_eV": -4.1, "upper_mark_eV": -0.7}}, "shares_within_0.3_eV_of_the_valence_band_top_percent": {"Cl 3p": 78, "Cu 3d": 20, "the rest": 2}, "shares_within_0.3_eV_of_the_conduction_band_bottom_percent": {"Cl 3p": 70, "Cu 3d": 28, "the rest": 2}, "shares_of_the_highest_filled_state_percent": {"Cl 3p": 77, "Cu 3d": 20, "the rest": 2}, "shares_of_the_lowest_empty_state_percent": {"Cl 3p": 70, "Cu 3d": 27, "the rest": 2}}, "structure": {"cell": {"a": 6.986, "c": 9.195}, "sites": [["Rb", "4b", 0, 0.5, 0], ["Cu", "2a", 0, 0, 0.2236], ["Cl", "2a", 0, 0, 0.9499], ["Cl", "8c", 0.2226, 0.2226, 0.2537]], "relaxed_in": "r²SCAN+rVV10", "starting_structure": "a calculated one from the Alexandria database"}, "ground_state": {"method": "r²SCAN+rVV10", "program": "our DFT code", "energy_above_hull_meV_per_atom": 33, "magnetic_order": "none"}, "notes_on_the_results": {"notes": ["The highest energy at which Rb 4p holds most of the states is −9.11 eV, and the next band begins 4.05 eV above that.", "The remaining notes are on the crystal's structure and ground state.", "In r²SCAN+rVV10, a gap as narrow as this crystal's is often half the real one, or less."]}, "run_times": {"this_property": ["Our DFT code, r²SCAN+rVV10 single point with density of states (8 atoms, 6×6×6 k-mesh, 11×11×11 k-mesh for the density of states): 37 s on 16 vCPUs (Intel Xeon)."]}}